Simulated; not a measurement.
{"formula": "Cs3Bi2I6Cl3", "space_group": "P-3m1", "property": "relaxed structure and ground state", "method": {"name": "r²SCANh", "program": "dft", "in_general": "The crystal is relaxed with density functional theory in a plane-wave PAW code, using r²SCANh, a hybrid of r²SCAN with a tenth of exact exchange, with spin. DFT starts from a learned potential's guess (PET-MAD or PET-OMat) where that lies near the starting structure, and from the starting structure too where the guess goes far. A few collinear magnetic orders are tried wherever a moment survives, and the relaxation keeps the starting symmetry unless such an order lowers it. All this is at 0 K, for perfectly ordered crystals, without zero-point energy, spin–orbit coupling, a Hubbard U or long-range dispersion forces. Here r²SCAN relaxes each crystal first and searches its magnetic orders. r²SCANh then relaxes it again on a coarser k-mesh, and its energy is corrected to the usual mesh by the change that r²SCAN shows between the two. That leaves an error of about 2 meV per atom in an insulator, and up to 20 in a metal. Where both functionals give a crystal no moments and a gap of over 0.15 eV, and r²SCAN shows that the coarser mesh displaces its structure, that is corrected in the same way.", "caveats": ["Spin–orbit coupling, which is left out, may narrow this gap. In our tests on 266 insulators with bismuth, pooled over methods from PBE and r²SCAN to hybrids and G₀W₀, it took 0.45 eV off the gap in the median, and up to 1.7."]}, "structure": {"cell": {"a": 8.335, "c": 10.092}, "sites": [["Cs", "1a", 0, 0, 0], ["Cs", "2d", "1/3", "2/3", 0.3103], ["Bi", "2d", "1/3", "2/3", 0.8368], ["I", "6i", 0.165, 0.835, 0.674], ["Cl", "3e", 0.5, 0, 0]], "relaxed_in": "r²SCANh", "starting_structure": "a calculated one, made by putting other elements into a structure from the Materials Project or the Crystallography Open Database and relaxing it with the learned potential PET-OMat", "before_relaxation": {"space_group": "P-3m1", "cell": {"a": 8.418, "c": 10.367}, "sites": [["Cs", "1a", 0, 0, 0], ["Cs", "2d", "1/3", "2/3", 0.3162], ["Bi", "2d", "1/3", "2/3", 0.8423], ["I", "6i", 0.1659, 0.8341, 0.679], ["Cl", "3e", 0.5, 0, 0]]}}, "values": {"volume_Å3_per_atom": 43.37, "density_g_per_cm3": 4.61, "formation_energy_eV_per_atom": -1.319, "band_gap_eV": 2.88, "least_direct_gap_eV": 2.91, "magnetic_order": "none"}, "notes_on_the_results": {"notes": ["Relaxed Cs₃Bi₂I₆Cl₃: space group P-3m1, 14 atoms in the primitive cell, 43.37 Å³ per atom, 4.61 g/cm³", "Neighbours: Cs1 has 6 I at 4.06 Å and 6 Cl at 4.17 Å [CsI₆Cl₆ cuboctahedron]. Cs2 has 3 Cl at 3.95 Å and 9 I (6 at 4.17 and 3 at 4.40 Å) [CsCl₃I₉ cuboctahedron]. Bi has 3 Cl at 2.92 Å and 3 I at 2.93 Å. I has 1 Bi at 2.93 Å and 4 Cs (1 at 4.06, 2 at 4.17 and 1 at 4.40 Å). Cl has 2 Bi at 2.92 Å (180° apart) and 4 Cs (2 at 3.95 and 2 at 4.17 Å).", "Formation energy: −1.319 eV per atom, from bcc Cs (space group Im-3m), rhombohedral Bi (space group R-3m), solid I₂ (space group Cmce) and Cl₂ molecules.", "Magnetism: no moments.", "r²SCAN had relaxed the crystal to 43.54 Å³ per atom.", "Band gap (r²SCANh): 2.88 eV, indirect, from a point near k = (0.13, 0, 0) to Γ. At their nearest, the two edges' k-points lie 0.12 Å⁻¹ apart. The least direct gap is 2.91 eV, at Γ. Spin–orbit coupling, which is left out, may narrow this gap. In our tests on 266 insulators with bismuth, pooled over methods from PBE and r²SCAN to hybrids and G₀W₀, it took 0.45 eV off the gap in the median, and up to 1.7. On this structure r²SCAN's gap is 2.41 eV, and its least direct gap is 2.43 eV. Here k is in the reciprocal axes of the conventional cell."]}, "run_times": {"this_calculation": ["The learned potential PET-MAD, first guess at the structure, which DFT may not use (14 atoms): 13 s on 4 vCPUs (Intel Xeon).", "r²SCAN single point, 3 runs (14 atoms): from 7 s (18 k-points) to 24 s (18 k-points, spin-polarised) on 4 vCPUs (AMD EPYC), summing to 44 s.", "r²SCAN relaxation (14 atoms, 18 k-points, 7 steps): 41 s on 4 vCPUs (Intel Xeon).", "r²SCAN relaxation (14 atoms, 100 k-points, 2 steps): 11 s on 16 vCPUs (AMD EPYC).", "r²SCANh relaxation (14 atoms, 18 k-points, 5 steps): 88 s on 16 vCPUs (Intel Xeon).", "r²SCAN single point with band energies (14 atoms, 18 k-points, bands at 35 k-points): 33 s on 16 vCPUs (AMD EPYC).", "r²SCAN single point with band energies, 2 runs (14 atoms, 18 k-points): 14 s (bands at 19 k-points) and 16 s (bands at 21 k-points) on 4 vCPUs (AMD EPYC).", "r²SCANh single point with band energies (14 atoms, 18 k-points, bands at 1 k-point): 79 s on 16 vCPUs (Intel Xeon).", "Together these used 65 vCPU-minutes."]}}